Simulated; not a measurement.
{"formula": "Rb3Mn2Cl7", "space_group": "I4/mmm", "property": "magnetic ground state among collinear orders", "method": {"name": "r²SCAN+U+rVV10 (U = 1.7 eV on Mn)", "program": "dft", "known_error": "On oxides and halides with a U in our tests, it told rightly whether a magnet has a net moment or is an antiferromagnet in 158 of 184, missed measured ordered moments by 0.3 μB on average, and gave an order to 10 of 11 that really have none. Its competing phases and elements may have used one too. Put on one zero, their energies agreed within 0.13 meV per atom in nine of ten, but about one magnetic run in fifty ended in another state."}, "notes": ["The moments are spins alone, and a site's is that within a sphere whose radius is about 0.4 of its atom's shortest bond.", "In our tests on five chlorides and bromides, the gap in r²SCAN with a U was up to 1.5 eV too narrow."], "caution": "Some of these results are doubtful; see the notes after them.", "structure": {"cell": {"a": 5.03, "c": 26.048}, "sites": [["Rb", "2a", 0, 0, 0], ["Rb", "4e", 0, 0, 0.1815], ["Mn", "4e", 0, 0, 0.4015], ["Cl", "2b", 0, 0, 0.5], ["Cl", "4e", 0, 0, 0.3057], ["Cl", "8g", 0, 0.5, 0.0947]], "relaxed_in": "r²SCAN+U+rVV10 (U = 1.7 eV on Mn)", "starting_structure": "a calculated one from the Materials Project"}, "values": {"magnetic_order": "antiferromagnetic", "kind_of_order_is_decided_in_this_method": true, "net_moment_μB_per_formula_unit": 0.0, "site_moments_μB": {"Mn": [4.44, -4.44]}, "list_of_orders": [{"order": "the ground state's order (spins opposed in all of the Mn–Mn pairs at 5.03 Å, all at 5.13 Å and half at 8.66 Å)", "energy_meV_per_magnetic_atom": -36}, {"order": "spins opposed in all of the Mn–Mn pairs at 5.03 Å, none at 5.13 Å and half at 8.66 Å", "energy_meV_per_magnetic_atom": -32}, {"order": "spins opposed in half of the Mn–Mn pairs at 5.03 Å, all at 5.13 Å and half at 8.66 Å", "energy_meV_per_magnetic_atom": -23}, {"order": "spins opposed in half of the Mn–Mn pairs at 5.03 Å, none at 5.13 Å and half at 8.66 Å", "energy_meV_per_magnetic_atom": -17.6}, {"order": "parallel spins", "energy_meV_per_magnetic_atom": 0}]}, "measured": ["The measured magnetic order is antiferromagnetic, each moment antiparallel to its five nearest neighbours, by neutron diffraction, on a single crystal (Gurewitz et al., Physical Review B, 1976).", "A real order can be non-collinear, or repeat over a longer distance than any of the few arrangements that are calculated."], "ground_state": {"method": "r²SCAN+U+rVV10", "program": "dft", "energy_above_hull_meV_per_atom": 0}, "notes_on_the_results": {"notes": ["By their coarse meshes of k-points, the list's energies can be several meV off.", "Learned potentials relaxed some other structures of this formula and put them higher, and DFT didn't calculate them, so one may still be lower.", "Spins are opposed in all of the Mn–Mn pairs at 5.03 Å and in all at 5.13 Å. The pairs that Cl bridges at over 140° are Mn–Cl–Mn at 5.03 Å (176°) and 5.13 Å (180°), all opposed.", "This is the lowest state found from eight collinear starts. The list's distances and energies, per Mn, are from rougher runs with fewer k-points, on the structure relaxed from parallel spins. With the full k-points, and relaxed only where that promised a gain, this state lies 36 meV per Mn below parallel spins. Relaxing this order promised next to no gain, so its structure is the one to which the parallel start relaxed. The list leaves out further states, from −7.9 up."]}}